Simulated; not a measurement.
{"film": "amorphous In–Ga oxide (In:Ga = 3:1)", "defect": "none", "method": "Plane-wave PAW DFT in VASP 6.6.1, with the potentials In_d, Ga_d_GW, Zn, O and H, at 450 eV, in a periodic amorphous cell of about 72 metal atoms, made self-consistent at the one k-point (¼, ¼, ¼). Each run begins with a rough one in PBEsol, which in a charged cell gives a BRMIX warning, as it starts from neutral atoms. Every run is a single point at a structure that r²SCAN relaxed in our DFT code, in a cell that a learned potential had quenched. The O K edge is the absorption of X-rays by one O's 1s electron, in the dipole approximation, as the mean of three polarisations. The cell is made self-consistent, without spin, with a whole 1s electron or half of one taken from that O and from the cell, in the meta-GGA r²SCAN or LAK. With that density held, the empty levels are found at four special k-points. A line's energy is its level, plus the cost in total energy of the whole hole in the same functional, plus one constant for each method, which puts crystalline ZnO's highest peak at 537.6 eV, the median of seven published spectra, which span 1.1 eV. Lines are Gaussians, 1 eV wide at half height, and there are no vibrations or excitations of a second electron. Everything is for 528 to 548 eV. The edge is where the cross-section first reaches 0.25 Mb, the mean energy is weighted by it, and a peak is a maximum that stands out by 3% of the highest. An initial-state shift is the depth of r²SCAN's 1s level with no hole, less the mean in the perfect cell. The O were drawn at random. In, Ga and Zn count as bonded to O within 2.65, 2.35 and 2.5 Å, and to H within 2.45, 2.2 and 2.25, and H to O within 1.3.", "film's_making": "The film is modelled by 8 cubic, periodic and stoichiometric cells of 180 atoms, with no surface and no hydrogen of their own. A learned potential cooled each from a melt, at 10 K/ps from 1,900 to 700 K, at no pressure. r²SCAN relaxed the cells to zero pressure, though a cube keeps a shear stress of about 1 GPa, and aged them: it put a vacancy (neutral, and +2) or a proton at each O, or a hydride beside each metal atom, relaxed, undid that and relaxed again, and kept any form that was over 0.04 eV lower with no O–O or metal–metal bond. A wider search can still find lower ones. A sputtered or ALD film isn't made so, and its structure may differ.", "known_errors": "At three sites in r²SCAN with a whole hole, a 3×3×3 mesh in place of the four k-points changed the cross-section by 1% on average, and moved the edge and peaks by at most 0.1 eV, though a faint peak can come or go. No larger cell was tried, and no second code has repeated a spectrum.", "lab_check": "Six measured peaks of crystalline β-Ga₂O₃, In₂O₃ and Mg(OH)₂ were compared with our nearest ones. On the scale that we had fixed beforehand, from the highest peaks of ZnO and MgO, r²SCAN's with a whole hole were 1.0 eV off on average, or 30% of the peaks' spacing, which misses our bar of 15%. That matched different peaks of MgO, so after seeing the spectra we set the scale here on ZnO alone. On it the miss is 0.5 eV (15%) with a whole hole in either functional, which is no fresh test. Half a hole does as well on the oxides, but gives no separate first peak in the hydroxide. The heights weren't checked, and we found no measured spectrum of a film like these or of a defect.", "series": "O K edges: perfect cells of amorphous In–Ga oxide (In:Ga = 3:1)", "cell": {"name": "cell 5", "atoms": "In54 Ga18 O108", "side_Å": 13.21, "film's_density_g/cm³": 6.51}, "atoms": [{"O": "atom 127", "neighbours_(and_how_many_O_each_metal_has)": "Ga at 1.84 Å (4 O), In at 2.16 Å (6 O), In at 2.18 Å (6 O), In at 2.52 Å (6 O)", "initial-state_shift_in_r²SCAN_eV": 0.47, "cross-section_in_Mb_at_every_0.5_eV_from_528_eV": {"r²SCAN, whole hole": "0.00 0.00 0.00 0.00 0.00 0.00 0.02 0.06 0.17 0.39 0.69 1.04 1.23 1.06 0.79 0.62 0.61 0.74 0.83 0.84 0.84 0.84 0.81 0.73 0.59 0.44 0.40 0.45 0.46 0.39 0.33 0.30 0.29 0.29 0.29 0.28 0.25 0.24 0.26 0.29 0.32"}, "peaks_in_eV_(and_Mb)": {"r²SCAN, whole hole": "534.0 (1.23), 538.2 (0.84), 541.8 (0.47)", "r²SCAN, half a hole": "534.3 (1.19), 539.1 (1.09), 541.4 (0.65)", "LAK, whole hole": "533.9 (1.16), 537.2 (0.81), 541.9 (0.44)"}, "edge_eV": {"r²SCAN, whole hole": 532.21, "r²SCAN, half a hole": 532.13, "LAK, whole hole": 532.17}, "mean_energy_eV": {"r²SCAN, whole hole": 538.27, "r²SCAN, half a hole": 538.57, "LAK, whole hole": 538.26}}, {"O": "atom 111", "neighbours_(and_how_many_O_each_metal_has)": "In at 2.12 Å (5 O), In at 2.15 Å (5 O), In at 2.21 Å (5 O), In at 2.58 Å (7 O)", "initial-state_shift_in_r²SCAN_eV": -0.4, "cross-section_in_Mb_at_every_0.5_eV_from_528_eV": {"r²SCAN, whole hole": "0.00 0.00 0.00 0.01 0.03 0.12 0.29 0.61 0.95 0.99 0.88 0.72 0.57 0.51 0.51 0.54 0.65 0.81 0.82 0.64 0.53 0.48 0.45 0.42 0.44 0.46 0.44 0.39 0.35 0.33 0.37 0.42 0.44 0.41 0.37 0.35 0.35 0.36 0.35 0.35 0.38"}, "peaks_in_eV_(and_Mb)": {"r²SCAN, whole hole": "532.3 (1.01), 536.8 (0.85), 540.5 (0.46), 544.0 (0.44)", "r²SCAN, half a hole": "532.8 (1.10), 536.6 (1.02), 543.7 (0.51)", "LAK, whole hole": "532.2 (0.97), 536.7 (0.80), 540.5 (0.46), 543.8 (0.43)"}, "edge_eV": {"r²SCAN, whole hole": 530.9, "r²SCAN, half a hole": 530.86, "LAK, whole hole": 530.85}, "mean_energy_eV": {"r²SCAN, whole hole": 538.08, "r²SCAN, half a hole": 538.13, "LAK, whole hole": 538.05}}, {"O": "atom 103", "neighbours_(and_how_many_O_each_metal_has)": "Ga at 1.93 Å (4 O), In at 2.11 Å (5 O), In at 2.21 Å (6 O), In at 2.24 Å (6 O)", "initial-state_shift_in_r²SCAN_eV": 0.73, "cross-section_in_Mb_at_every_0.5_eV_from_528_eV": {"r²SCAN, whole hole": "0.00 0.00 0.00 0.00 0.00 0.00 0.01 0.03 0.11 0.33 0.70 1.07 1.15 1.09 0.99 0.78 0.67 0.53 0.51 0.65 0.83 0.91 0.94 0.85 0.69 0.61 0.56 0.50 0.43 0.37 0.34 0.31 0.25 0.21 0.20 0.22 0.25 0.26 0.27 0.26 0.28"}, "peaks_in_eV_(and_Mb)": {"r²SCAN, whole hole": "533.8 (1.16), 538.9 (0.94)", "r²SCAN, half a hole": "534.3 (1.15), 538.9 (1.13)", "LAK, whole hole": "533.9 (1.13), 538.9 (0.88)"}, "edge_eV": {"r²SCAN, whole hole": 532.37, "r²SCAN, half a hole": 532.24, "LAK, whole hole": 532.34}, "mean_energy_eV": {"r²SCAN, whole hole": 538.28, "r²SCAN, half a hole": 538.55, "LAK, whole hole": 538.26}}, {"O": "atom 98", "neighbours_(and_how_many_O_each_metal_has)": "Ga at 1.85 Å (4 O), In at 2.12 Å (5 O), In at 2.14 Å (7 O)", "initial-state_shift_in_r²SCAN_eV": -0.1, "cross-section_in_Mb_at_every_0.5_eV_from_528_eV": {"r²SCAN, whole hole": "0.00 0.00 0.00 0.00 0.00 0.01 0.04 0.11 0.27 0.55 0.92 1.12 1.02 0.82 0.64 0.59 0.68 0.73 0.68 0.65 0.61 0.55 0.50 0.52 0.63 0.68 0.59 0.52 0.50 0.49 0.46 0.43 0.41 0.38 0.36 0.31 0.28 0.29 0.33 0.34 0.34"}, "peaks_in_eV_(and_Mb)": {"r²SCAN, whole hole": "533.5 (1.12), 536.4 (0.73), 540.4 (0.68)", "r²SCAN, half a hole": "533.8 (1.04), 536.2 (0.85), 540.2 (0.80)", "LAK, whole hole": "533.4 (1.06), 536.3 (0.70), 540.4 (0.64)"}, "edge_eV": {"r²SCAN, whole hole": 531.96, "r²SCAN, half a hole": 531.9, "LAK, whole hole": 531.89}, "mean_energy_eV": {"r²SCAN, whole hole": 538.58, "r²SCAN, half a hole": 538.81, "LAK, whole hole": 538.56}}, {"O": "atom 135", "neighbours_(and_how_many_O_each_metal_has)": "In at 2.06 Å (6 O), In at 2.11 Å (6 O), In at 2.20 Å (6 O), In at 2.27 Å (5 O)", "initial-state_shift_in_r²SCAN_eV": 0.25, "cross-section_in_Mb_at_every_0.5_eV_from_528_eV": {"r²SCAN, whole hole": "0.00 0.00 0.00 0.00 0.00 0.01 0.03 0.10 0.24 0.49 0.83 1.06 1.11 1.03 0.72 0.50 0.56 0.73 0.83 0.78 0.74 0.68 0.63 0.62 0.59 0.53 0.48 0.46 0.46 0.46 0.41 0.35 0.31 0.30 0.31 0.30 0.29 0.28 0.29 0.29 0.29"}, "peaks_in_eV_(and_Mb)": {"r²SCAN, whole hole": "534.0 (1.11), 537.0 (0.83)", "r²SCAN, half a hole": "534.2 (1.22), 537.5 (0.96), 542.1 (0.65)", "LAK, whole hole": "534.2 (1.08), 537.0 (0.81)"}, "edge_eV": {"r²SCAN, whole hole": 532.03, "r²SCAN, half a hole": 531.89, "LAK, whole hole": 532.01}, "mean_energy_eV": {"r²SCAN, whole hole": 538.35, "r²SCAN, half a hole": 538.55, "LAK, whole hole": 538.34}}, {"O": "atom 160", "neighbours_(and_how_many_O_each_metal_has)": "Ga at 2.04 Å (5 O), In at 2.15 Å (6 O), In at 2.18 Å (6 O), In at 2.22 Å (6 O)", "initial-state_shift_in_r²SCAN_eV": 0.3, "cross-section_in_Mb_at_every_0.5_eV_from_528_eV": {"r²SCAN, whole hole": "0.00 0.00 0.00 0.00 0.00 0.02 0.06 0.16 0.31 0.53 0.90 1.18 1.12 0.92 0.72 0.55 0.48 0.49 0.54 0.59 0.55 0.56 0.68 0.79 0.84 0.75 0.66 0.62 0.55 0.47 0.42 0.40 0.39 0.37 0.35 0.31 0.28 0.28 0.29 0.29 0.30"}, "peaks_in_eV_(and_Mb)": {"r²SCAN, whole hole": "533.6 (1.19), 537.5 (0.59), 539.9 (0.84)", "r²SCAN, half a hole": "533.9 (1.21), 537.1 (0.65), 539.7 (0.97)", "LAK, whole hole": "533.6 (1.13), 537.5 (0.56), 539.9 (0.79)"}, "edge_eV": {"r²SCAN, whole hole": 531.81, "r²SCAN, half a hole": 531.68, "LAK, whole hole": 531.76}, "mean_energy_eV": {"r²SCAN, whole hole": 538.52, "r²SCAN, half a hole": 538.72, "LAK, whole hole": 538.5}}, {"O": "atom 156", "neighbours_(and_how_many_O_each_metal_has)": "In at 2.05 Å (5 O), In at 2.08 Å (5 O), In at 2.12 Å (6 O)", "initial-state_shift_in_r²SCAN_eV": -0.28, "cross-section_in_Mb_at_every_0.5_eV_from_528_eV": {"r²SCAN, whole hole": "0.00 0.00 0.00 0.00 0.01 0.02 0.08 0.21 0.42 0.64 0.83 0.97 0.88 0.70 0.68 0.76 0.91 0.92 0.73 0.59 0.53 0.47 0.47 0.50 0.56 0.62 0.58 0.44 0.34 0.31 0.33 0.34 0.32 0.31 0.32 0.34 0.35 0.35 0.34 0.34 0.35"}, "peaks_in_eV_(and_Mb)": {"r²SCAN, whole hole": "533.6 (0.98), 536.2 (0.95), 540.6 (0.62), 543.4 (0.34)", "r²SCAN, half a hole": "533.6 (0.99), 536.3 (1.19), 540.5 (0.84), 546.0 (0.40)", "LAK, whole hole": "533.7 (0.94), 536.1 (0.90), 540.7 (0.60)"}, "edge_eV": {"r²SCAN, whole hole": 531.61, "r²SCAN, half a hole": 531.47, "LAK, whole hole": 531.59}, "mean_energy_eV": {"r²SCAN, whole hole": 538.32, "r²SCAN, half a hole": 538.48, "LAK, whole hole": 538.28}}, {"O": "atom 95", "neighbours_(and_how_many_O_each_metal_has)": "Ga at 1.88 Å (4 O), In at 2.17 Å (5 O), In at 2.19 Å (6 O), In at 2.29 Å (6 O)", "initial-state_shift_in_r²SCAN_eV": 0.55, "cross-section_in_Mb_at_every_0.5_eV_from_528_eV": {"r²SCAN, whole hole": "0.00 0.00 0.00 0.00 0.00 0.00 0.02 0.05 0.13 0.27 0.51 0.83 1.09 1.16 1.04 0.86 0.78 0.76 0.82 0.89 0.90 0.82 0.67 0.52 0.49 0.53 0.50 0.47 0.46 0.43 0.40 0.35 0.30 0.31 0.32 0.30 0.30 0.29 0.27 0.25 0.25"}, "peaks_in_eV_(and_Mb)": {"r²SCAN, whole hole": "534.4 (1.16), 537.8 (0.90), 540.5 (0.53)", "r²SCAN, half a hole": "534.3 (1.15), 538.2 (1.14)", "LAK, whole hole": "534.4 (1.13), 537.6 (0.84), 540.7 (0.50)"}, "edge_eV": {"r²SCAN, whole hole": 532.45, "r²SCAN, half a hole": 532.39, "LAK, whole hole": 532.43}, "mean_energy_eV": {"r²SCAN, whole hole": 538.42, "r²SCAN, half a hole": 538.71, "LAK, whole hole": 538.4}}], "mean_spectrum_of_those_atoms": {"cross-section_in_Mb_at_every_0.5_eV_from_528_eV": {"r²SCAN, whole hole": "0.00 0.00 0.00 0.00 0.01 0.02 0.07 0.17 0.33 0.52 0.78 1.00 1.02 0.91 0.76 0.65 0.67 0.71 0.72 0.70 0.69 0.66 0.64 0.62 0.60 0.58 0.53 0.48 0.44 0.41 0.38 0.36 0.34 0.32 0.31 0.30 0.30 0.30 0.30 0.30 0.31", "r²SCAN, half a hole": "0.00 0.00 0.00 0.00 0.02 0.05 0.10 0.20 0.34 0.52 0.75 0.95 1.04 0.98 0.83 0.76 0.80 0.84 0.85 0.84 0.82 0.82 0.81 0.79 0.77 0.73 0.69 0.63 0.57 0.52 0.48 0.43 0.41 0.39 0.37 0.35 0.35 0.34 0.33 0.34 0.36", "LAK, whole hole": "0.00 0.00 0.00 0.00 0.01 0.03 0.08 0.18 0.33 0.53 0.77 0.96 0.99 0.90 0.77 0.66 0.66 0.68 0.68 0.66 0.65 0.63 0.61 0.59 0.57 0.55 0.51 0.47 0.44 0.41 0.38 0.36 0.33 0.32 0.31 0.30 0.29 0.29 0.29 0.30 0.31"}, "peaks_in_eV_(and_Mb)": {"r²SCAN, whole hole": "533.8 (1.04), 536.8 (0.72)", "r²SCAN, half a hole": "534.0 (1.04), 537.0 (0.85)", "LAK, whole hole": "533.8 (1.00), 536.7 (0.69)"}, "edge_eV": {"r²SCAN, whole hole": 531.78, "r²SCAN, half a hole": 531.69, "LAK, whole hole": 531.75}, "mean_energy_eV": {"r²SCAN, whole hole": 538.35, "r²SCAN, half a hole": 538.57, "LAK, whole hole": 538.33}}, "run_times": ["r²SCAN ground state, with core levels and field gradients, in VASP (180 atoms): 562 s on 16 vCPUs (AMD EPYC).", "r²SCAN single point with a core hole, and its absorption at that density, in VASP, 8 runs (180 atoms): 2,150 to 3,766 s each on 16 vCPUs (AMD EPYC, Intel Xeon).", "r²SCAN single point with half a core hole, and its absorption at that density, in VASP, 8 runs (180 atoms): 2,402 to 4,660 s each on 16 vCPUs (AMD EPYC, Intel Xeon).", "LAK single point with a core hole, and its absorption at that density, in VASP, 8 runs (180 atoms): 2,743 to 3,997 s each on 16 vCPUs (AMD EPYC, Intel Xeon).", "LAK ground state, with core levels and field gradients, in VASP (180 atoms): 850 s on 16 vCPUs (Intel Xeon)."]}